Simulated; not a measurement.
{"formula": "SbO(AsO4)", "space_group": "P2_12_12_1", "property": "spin–orbit splittings at the band edges", "method": {"name": "r²SCAN with spin–orbit coupling", "program": "dft", "known_error": "In our tests on 11 semiconductors with no atom heavier than tellurium, r²SCAN's split-off energies were typically 5% under the measured ones (in Carrier and Wei, arXiv:cond-mat/0403409), while its gaps are usually too narrow, and its spin splittings have had only one test against measurement (Sakano et al., arXiv:1205.3005)."}, "notes": ["The bands, and so the gap, were made self-consistent with spin–orbit coupling, with no atom moved.", "Coordinates of k are in the reciprocal axes of the conventional cell.", "The remaining notes are on the crystal's structure and ground state.", "The gap in r²SCAN is typically 20 to 30% too narrow, by our tests."], "caution": "The crystal's structure or ground state is in some doubt; see the notes after the results.", "structure": {"cell": {"a": 4.923, "b": 8.789, "c": 9.215}, "sites": [["Sb", "4a", 0.1171, 0.152, 0.3972], ["As", "4a", 0.1069, 0.5291, 0.7879], ["O", "4a", 0.0503, 0.5011, 0.9675], ["O", "4a", 0.0797, 0.8243, 0.0283], ["O", "4a", 0.1778, 0.6123, 0.2454], ["O", "4a", 0.1869, 0.0201, 0.8061], ["O", "4a", 0.2226, 0.706, 0.7494]], "relaxed_in": "r²SCAN", "starting_structure": "a calculated one from the Materials Project"}, "values": {"r²SCAN_gap_without_the_coupling_eV": 2.82, "r²SCAN_gap_with_the_coupling_eV": 2.82, "valence_top_at": "zone-boundary point k = (0, 0.5, 0.5)", "conduction_bottom_at": "Γ", "valence_spin_splitting_meV": 0, "conduction_spin_splitting_meV": 0, "conduction_spin_splitting_coefficient_α_eV_Å": "under 0.05"}, "ground_state": {"method": "r²SCAN", "program": "dft", "energy_above_hull_meV_per_atom": 0, "magnetic_order": "none"}, "notes_on_the_results": {"notes": ["Without the coupling, neither edge is a threefold level that lies clear of the other bands, so no split-off energy is given.", "Spins at the valence edge: the band's two branches lie within 1 meV of each other. At the zone-boundary point k = (0, 0.5, 0.5) the level is fourfold, or nearly, so no one linear coefficient describes it.", "Spins at the conduction edge: the band's two branches lie within 1 meV of each other. Near Γ they have no splitting that is linear in k, or one with a coefficient under 0.05 eV Å. The fit gives about 0.008, which is too small to be resolved here.", "The remaining notes are on the crystal's structure and ground state.", "Only estimates put some other structures of this formula higher, so one may still be lower. They rest partly on a stored DFT result in the DFT code's r²SCAN+rVV10, shifted by a fit to the scale of the DFT code's r²SCAN, and partly on a structure that a learned potential relaxed, and DFT didn't."]}, "run_times": {"this_property": ["r²SCAN+SOC single point with band energies (28 atoms, 24 k-points, with a search for the band edges over many further k-points): 2.0 min on 16 vCPUs (AMD EPYC)."]}}